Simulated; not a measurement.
{"formula": "SrEuTcH6", "space_group": "F-43m", "property": "effective masses", "method": {"name": "r²SCAN without spin–orbit coupling or phonons, as the bare bands' conductivity masses, averaged over each edge's carriers at 300 K", "program": "The DFT code and BoltzTraP2 26.3.1"}, "notes": ["The distance to the next band is the least at one k-point, among the states within 0.1 eV of the edge.", "The masses are averaged over magnetic domains.", "A density-of-states mass is that of one band with both spins which would hold as many carriers.", "Spin–orbit coupling on its heavy atoms can change the masses markedly.", "The moments are held in their order, which a real crystal may have lost at 300 K. Another order, even of nearly the same energy, can halve or double a heavy mass.", "r²SCAN puts europium's filled 4f states too high, so the holes here may be theirs where a real crystal's aren't.", "Coordinates of k are in the reciprocal axes of the conventional cell.", "The remaining notes are on the crystal's structure and ground state.", "r²SCAN can make the volume of a compound of divalent Eu 5% too small.", "r²SCAN puts europium's filled 4f states too high, so the real gap may be much wider than r²SCAN's.", "r²SCAN can choose the wrong magnetic order, or give one to a crystal that really has none."], "caution": "Some of these results are doubtful; see the notes after them.", "values": {"electron_mass_mₑ": 15, "electron_density_of_states_mass_mₑ": 8.7, "effective_density_of_conduction_states_at_300_K_per_cm3": 6.4e+20, "conduction_bottom_at": "L", "distance_to_the_next_conduction_band_of_its_spin_eV": 1.73, "distance_to_the_conduction_bottom_of_the_other_spin_eV": 1.75, "hole_mass_mₑ": 15, "hole_density_of_states_mass_mₑ": 16, "effective_density_of_valence_states_at_300_K_per_cm3": 1.6e+21, "valence_top_at": "near k = (0.67, 0.67, 0)", "distance_to_the_next_valence_band_of_its_spin_eV": 0.0, "distance_to_the_valence_top_of_the_other_spin_eV": 0.61}, "structure": {"cell": {"a": 7.552}, "sites": [["Sr", "4a", 0, 0, 0], ["Eu", "4b", 0.5, 0.5, 0.5], ["Tc", "4c", 0.25, 0.25, 0.25], ["H", "24g", 0.0149, 0.25, 0.25]], "relaxed_in": "r²SCAN", "starting_structure": "a calculated one, made by putting other elements into a structure from the Materials Project or the Crystallography Open Database and relaxing it with the learned potential PET-OMat"}, "ground_state": {"method": "r²SCAN", "program": "dft", "energy_above_hull_meV_per_atom": 0, "magnetic_order": "ferromagnetic", "kind_of_order_is_decided_in_this_method": false}, "notes_on_the_results": {"notes": ["The gap of these bands, 0.13 eV, is well under HSE06's, 1.18, but HSE06 can overstate the gaps of such compounds, so either may be the nearer.", "The real crystal may be a metal, without these band edges.", "The remaining notes are on the crystal's structure and ground state.", "The magnetic order is undecided, since an order that lay near or below parallel spins in rougher runs has no final run on this structure.", "A distortion to a lower symmetry strains the crystal by up to 0.6% and shifts atoms by up to 0.04 Å, which is averaged out in the structure that is given."], "on_the_method": {"known_error": "We have no test on magnets or on bands as narrow as its electrons' and holes', whose masses depend strongly on the functional, and whose real carriers often hop as small polarons."}}, "run_times": {"this_property": ["r²SCAN single point with band energies, 2 runs (9 atoms, 7×7×7 k-mesh, spin-polarised): 13 s (bands at 1 k-point) and 19 s (bands at 65 k-points) on 4 vCPUs (AMD EPYC).", "r²SCAN single point with band energies, 3 runs (9 atoms, 7×7×7 k-mesh, spin-polarised): from 21 s to 29 s (both of those: bands at 320 k-points) on 16 vCPUs (Intel Xeon), summing to 73 s.", "BoltzTraP2, band interpolation and Boltzmann transport (9 atoms, 10 bands, 248 irreducible k-points): 9 s on 4 vCPUs (AMD EPYC).", "Together these used 22 vCPU-minutes."]}}